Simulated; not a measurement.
{"formula": "ZrGe", "space_group": "Pnma", "property": "surface energy and work function", "of": {"face": "(1 0 0)", "termination": "Zr, with Ge at 0.92 Å beneath it as cut"}, "method": {"name": "r²SCAN on a slab", "program": "dft", "known_error": "In our r²SCAN tests, work functions were 0.2 eV too low on average and up to 0.7 (37 faces of 16 crystals), and five elements' mean surface energies within 21% of measurement; compounds' are untested."}, "notes": ["The surface stress is rough: in our test on one face of a metal, it went from 0.8 to 1.9 N/m with the mesh and the thickness.", "The cut breaks 28.3 Zr–Ge (2.77 to 3.05 Å) and 18.9 Zr–Zr (3.49 Å) bonds per nm², for the two new faces together.", "The slab is bare and stoichiometric. A learned potential (PET-OMat) chose its cut and starting positions, from which r²SCAN relaxed it. A reconstruction may have been missed, and no other thickness was tried."], "values": {"surface_energy_J_per_m2": 2.15, "work_function_eV": 2.68, "tensile_surface_stress_averaged_over_directions_N_per_m": -0.1, "outer_atoms_move_out_from_slab_middle_A": {"Zr": -0.37}}, "structure": {"cell": {"a": 7.102, "b": 3.916, "c": 5.408}, "sites": [["Zr", "4c", 0.1773, 0.25, 0.1314], ["Ge", "4c", 0.0476, 0.25, 0.6532]], "relaxed_in": "r²SCAN", "starting_structure": "a calculated one from the Materials Project", "slab": {"atoms": 16, "thickness_A": 14.2, "surface_cell": {"a": 3.92, "b": 5.41, "gamma": 90.0}}}, "ground_state": {"method": "r²SCAN", "program": "dft", "energy_above_hull_meV_per_atom": 0, "magnetic_order": "none"}, "notes_on_the_results": {"notes": ["Another cut of this face gives 2.14 J/m²."]}, "run_times": {"this_property": ["The learned potential PET-OMat, first guess at the structure, which DFT may not use (8 atoms): 9 s on 4 vCPUs (Intel Xeon).", "The learned potential PET-OMat, screening and relaxations of candidate slabs, 3 runs (at most 112 atoms): from 26 s (1 face) to 1.8 min (14 faces) on 16 vCPUs, summing to 2.7 min.", "r²SCAN relaxation in a fixed cell, 4 runs (cell with vacuum): from 1.8 min (16 atoms, 70 k-points, 5 steps) to 4.7 min (32 atoms, 28 k-points, 5 steps) on 16 vCPUs (Intel Xeon), summing to 13 min.", "r²SCAN single point, 7 runs: from 16 s (8 atoms, 1,400 k-points) to 83 s (32 atoms, 60 k-points, cell with vacuum) on 16 vCPUs, summing to 4.3 min.", "Together these used 5.4 vCPU-hours.", "These runs were for 4 cuts of its faces together."]}}